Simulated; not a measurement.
{"formula": "CaLaY", "space_group": "I4mm", "property": "Bader charges", "method": {"name": "r²SCAN, with Bader's analysis of the density", "program": "our DFT code", "known_error": "In our tests on over 100 crystals, our DFT code's and VASP's mean charges of an element differed by 0.01 e in the median, and by about 0.3 e at most, in perchlorates, where our DFT code's match a calculation with all the electrons."}, "notes": ["A Bader charge is not an oxidation state: in a salt it's usually smaller, and in an alloy it also counts how the atoms share the space.", "Our own script averages the atoms' charges, and gives any maximum of the density on a bond between two like atoms of a non-metal or metalloid to those atoms.", "Electrons between the atoms, as in an electride, count as an atom's unless the density has a maximum there.", "The remaining notes are on the crystal's structure and ground state.", "r²SCAN can give a metal moments that are too large, or that the real one lacks, and can choose the wrong order."], "structure": {"cell": {"a": 3.748, "c": 16.333}, "sites": [["Ca", "2a", 0, 0, 0], ["La", "2a", 0, 0, 0.3211], ["Y", "2a", 0, 0, 0.6699]], "relaxed_in": "r²SCAN", "starting_structure": "a calculated one from the Alexandria database"}, "values": {"mean_charges_e": {"Ca": 0.91, "La": -0.38, "Y": -0.4}, "mean_basin_volumes_Å3": {"Ca": 23.2, "La": 46.1, "Y": 44.1}, "electrons_outside_the_atoms_per_formula_unit": null}, "ground_state": {"method": "r²SCAN", "program": "our DFT code", "energy_above_hull_meV_per_atom": null, "magnetic_order": "antiferromagnetic"}, "notes_on_the_results": {"notes": ["The density has maxima away from the nuclei, whose electrons belong to no atom.", "Some maxima of the density away from the nuclei are so faint that a small change of the density could remove them, so we give no value for the electrons outside the atoms. Summed over a formula unit's atoms, the charges equal the number of those electrons, so the mean charges share that doubt."]}, "run_times": {"this_property": ["Our DFT code, r²SCAN single point with Bader charges (6 atoms, 450 k-points, spin-polarised): 5.2 min on 16 vCPUs (Intel Xeon)."]}}